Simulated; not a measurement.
{"property": "capture of carriers at a defect's level", "host": "bixbyite In₂O₃", "formula": "In2O3", "space_group": "Ia-3", "defect": "Zn on a site of In next to Zn on a site of In", "symbol": "Zn_In–Zn_In", "level": "(+1/0)", "lies_on": "site 2 of In's 2 kinds (6 O at a mean 2.19 Å in the crystal) and site 2 of In's 2 kinds (6 O at a mean 2.19 Å in the crystal)", "series": ["Capture at the levels of Zn_In–Zn_In in bixbyite In₂O₃", "Capture at the (+1/0) level of Zn_In in bixbyite In₂O₃, alone and with a neighbouring defect"], "method": "Every value is calculated by DFT, and not measured, in our plane-wave PAW DFT code. Each is under its method's name: the screened hybrid HSE06; DD-r²SCAN, which is r²SCAN with a share of 1/ε∞ = 0.232 of unscreened exact exchange; the middle-range hybrid HISS; or plain r²SCAN, whose gap is too narrow. The cell has 160 sites, on r²SCAN's lattice, with one mean-value k-point and smooth cutoffs centred on 510 eV (HSE06 and HISS) and 540 eV (DD-r²SCAN and r²SCAN). Each charge's start came from a search of many sites, shapes and spins in r²SCAN and HSE06, on an earlier build. HSE06 relaxed those starts. To find two states that a downhill path joins, one charge's structure is then given the other charge and relaxed. Each method relaxed both states at those spins, and followed each along the line through the minima, with closed shells kept unpolarised. Lower electronic states were searched for at both minima's structures, and not at the other points. The points take a looser SCF tolerance than the default, which moved a test's energy by under 0.2 meV. Where the carrier leaves its orbital on the defect, the difference of the two curves is extended as a straight line. Levels have Kumagai and Oba's correction (Phys. Rev. B 89, 195205), and count from that method's own band edges. The ions beyond the cell are added, as a second vibration that a point charge displaces, to the relaxation energies, Huang–Rhys factors, light, barriers and cross-sections. Cross-sections follow Alkauskas, Yan and Van de Walle (Phys. Rev. B 90, 075202), on each method's anharmonic curves. All take HSE06's electron–phonon coupling with the bands within 26 meV of the edge, uncorrected for the cell's charge, and a point charge's Sommerfeld factor at HSE06's harmonic mean mass. That analysis is by our own code. There is no spin–orbit coupling, dispersion term, vibrational entropy or narrowing of the gap by vibrations.", "lab_check": {"result": "This kind missed most of the marks that were set before it was compared with measurements. Only its levels passed. The figures are HSE06's, mostly for Si, Ge and GaN, and no gate oxide or silicon nitride was checked.", "levels": "Passed in HSE06 and DD-r²SCAN, and missed in the other two. 55 of 57 were found, and missed by 0.13 eV on average (10% of the gap), and by up to 0.67. DD-r²SCAN's missed by 0.13, HISS's by 0.18 and r²SCAN's by 0.28. Differences within a host missed by 0.14 eV, which is 90% of their mean size, though those over 0.2 eV had the right sign in 93% of pairs. The only three in oxides (Ga₂O₃ and ZnO) were all about 0.4 eV too shallow (34 to 71% of their depth). HSE06's gaps of GaN and AlN are 8% too narrow, and the other hybrids' 5 to 16% too wide. Oxides' gaps may be further off.", "relaxation_energies": "Missed. 20 were too large by 0.17 eV on average (53% of the measured mean), as an offset and not a factor, and the other hybrids' were larger still. In GaN about 0.07 eV of that comes from how the measured ones are defined. Changes within a host were good to 28%, and those over 0.1 eV had the right sign in 96% of pairs. Ten phonon energies were 37% too low, largely as they leave out the ions beyond the cell.", "light": "Missed. All 16 energies were too low, by 0.45 eV on average (17%; DD-r²SCAN's missed by 12% and HISS's by 11%) and by up to 1.3 in ZnO, though changes over 0.2 eV within a host all had the right sign. Ten widths in GaN were within 11% on average, but their order was unreliable.", "cross_sections": "Missed badly. 30 of 44 got a value. The 16 that release under three times their relaxation energy were off by a median factor of 10, and by up to 10⁵. The other 14 were off by a median factor of about 6,000, and by up to 10¹⁰ or more, nearly all too low, as were all 7 at attractive centres.", "barriers": "Missed. The cross-sections' own had a value for only 11, which missed by 0.02 eV on average, or as much as their size. Of the 16 classical barriers on the curves, 8 were under 0.1 eV, and the rest were 0.12 to 2.3 eV. So a high barrier or a small cross-section here doesn't show that the real capture is slow."}, "known_error": "A random sample, of 69 levels of 25 defects, was repeated in HSE06 in a cell about twice as large, at one k-point. In gaps over 2 eV the levels moved by 0.3% of the gap on average, the relaxation energies by 1.5% of their mean and the barriers by 5% of theirs. In narrower gaps those were 1.3%, 7% and 27%, the last mostly in a few cases. Cross-sections typically moved under twofold, but at worst by over 10⁵ (in Ge). By the later, fuller set of those repeats, about one in nine distances between the minima, and one in seven Huang–Rhys factors, moved by 10% or more. Searching 26 crossings in all coordinates changed their barriers by about 20% of their mean, and lowered 5 by over 0.1 eV. In a small cell, VASP's HSE06 repeated 172 sums of the two relaxation energies to 0.3% of their mean in the wider gaps, and to 0.5% in the narrower. In one more it ended in another electronic state, and was 55% higher. A barrier that rests on an extended curve is rough. Searching 61 defects again, with three times the random moves, found a lower state at 7 of their 183 stable charges (4%).", "definitions": "Q is the mass-weighted distance along the straight line from the higher charge's minimum (x = 0) to the lower's (x = 1). A charge's relaxation energy is its energy at the other's structure above its own minimum. Its phonon energy is from the cell's curvature along Q about that minimum, and its Huang–Rhys factor counts the phonons in its relaxation. A barrier on the curves is the least classical energy at which the two states meet, with the carrier at its band's edge. Tunnelling or a crossing off the line can make a real activation energy far lower, and a repulsive centre's field adds to it. Marcus's is (released − λ)²/4λ, for the mean relaxation energy λ, where the two are within twofold. A capture is inverted if it releases more than the final charge's relaxation energy. Light's energies are vertical ones, between the level and that band's edge. They're given where they lie in the gap and both charges keep the carrier on the defect, and don't show that it glows. A width is at half height, for a Gaussian. It takes one vibration along the line for all those in the cell, and so is narrower than they would give wherever soft and stiff ones both take part. A cross-section is for direct capture by many phonons alone, into one final structure, and is the coefficient over √(3kT/m), with the density-of-states mass. It leaves out capture through excited or hydrogen-like states, other vibrations, Auger capture and light, so a real one can be far larger. The carrier is taken to be in its band, though many oxides trap holes by themselves. A host's atom between the sites, with an empty site beside it, has sometimes just swung aside by about 1 Å, with its bonds whole. A small v is a vacancy.", "notes_with_values_in_HSE06_unless_they_name_another_method": ["In this host HSE06 traps a hole with no defect, about 0.12 eV from its band's edge. So a defect binds one only by as much as its level is deeper than that.", "Some of these results are doubtful; see the notes after them."], "band_gap_eV": {"HSE06": 2.6, "DD-r²SCAN": 3.52, "HISS": 3.55, "r²SCAN": 1.67}, "level_above_valence_band_eV": {"HSE06": 0.61, "DD-r²SCAN": 1.13, "HISS": 1.09, "r²SCAN": 0.25}, "distance_between_the_minima_u½Å": {"HSE06": 3.06, "DD-r²SCAN": 3.26, "HISS": 3.43, "r²SCAN": 2.53}, "longest_move_of_an_atom_Å": {"HSE06": 0.25, "DD-r²SCAN": 0.26, "HISS": 0.27, "r²SCAN": 0.16}, "part_of_each_relaxation_energy_from_ions_beyond_the_cell_eV": 0.22, "states": [{"charge": 1, "net_spin_μB": 1, "structure_in_HSE06": "One Zn lies 0.30 Å from a 6-fold site of In, with 6 O at 2.05 to 2.34 Å. One Zn lies on a 6-fold site of In, with 4 O at 1.97 to 2.11 Å. Those two atoms are 3.44 Å apart. Of the host's other atoms, these have drawn together: O–O from 2.96 to 1.48 Å. Of the host's other atoms, these have drawn apart: In–O from 2.23 to 2.95 Å.", "relaxation_is_a_rough_one_from_an_extended_curve_in": "r²SCAN", "relaxation_energy_eV": {"HSE06": 0.64, "DD-r²SCAN": 0.87, "HISS": 1.09, "r²SCAN": 0.44}, "phonon_energy_meV": {"HSE06": 25, "DD-r²SCAN": 27, "HISS": 27, "r²SCAN": 21}, "Huang_Rhys_factor": {"HSE06": 20.0, "DD-r²SCAN": 28.0, "HISS": 35.0, "r²SCAN": 13.0}}, {"charge": 0, "net_spin_μB": 0, "structure_in_HSE06": "One Zn lies 0.31 Å from a 6-fold site of In, with 6 O at 2.01 to 2.35 Å. One Zn lies on a 6-fold site of In, with 5 O at 1.99 to 2.19 Å. Those two atoms are 3.45 Å apart. Of the host's other atoms, these have drawn together: O–O from 2.96 to 1.48 Å. Of the host's other atoms, these have drawn apart: In–O from 2.23 to 2.94 Å.", "relaxation_energy_eV": {"HSE06": 1.14, "DD-r²SCAN": 1.25, "HISS": 1.35, "r²SCAN": 0.91}, "phonon_energy_meV": {"HSE06": 30, "DD-r²SCAN": 30, "HISS": 30, "r²SCAN": 30}, "Huang_Rhys_factor": {"HSE06": 33.0, "DD-r²SCAN": 37.0, "HISS": 41.0, "r²SCAN": 26.0}}], "electron_capture": {"reaction": "Zn_In–Zn_In(+1) + e⁻ → Zn_In–Zn_In(0)", "centre": "attractive", "energy_released_eV": {"HSE06": 1.99, "DD-r²SCAN": 2.39, "HISS": 2.46, "r²SCAN": 1.42}, "barrier_on_the_curves_eV": {"r²SCAN": 0.04}, "Marcus's_barrier_eV": {"HSE06": 0.34, "DD-r²SCAN": 0.41, "HISS": 0.31}, "emitted_light_eV": {"HSE06": 0.86, "DD-r²SCAN": 1.13, "HISS": 1.11, "r²SCAN": 0.51}, "its_width_at_0_K_eV": {"HSE06": 0.49, "DD-r²SCAN": 0.49, "HISS": 0.5}, "absorbed_light_that_frees_the_carrier_eV": {"DD-r²SCAN": 3.26}, "doubts_on_the_cross_section": "An attractive centre often captures much faster through its hydrogen-like states.", "direct_multiphonon_cross_section_at_300_K_cm²": {"HSE06": 1.4e-17, "DD-r²SCAN": 8.3e-19, "HISS": 1.2e-18}, "its_range_among_the_hybrids_in_decades": 1.2, "in_HSE06": {"coupling_eV_per_u½Å": 0.012, "coupling_taken_at": "Zn_In–Zn_In(+1)", "Sommerfeld_factor_at_300_K": 7.3, "coefficient_at_300_K_cm³_per_s": 3.5e-10, "cross_section_cm²": {"150 K": 4.7e-18, "450 K": 2.9e-17}, "its_activation_energy_near_300_K_eV": 0.05}}, "hole_capture": {"reaction": "Zn_In–Zn_In(0) + h⁺ → Zn_In–Zn_In(+1)", "centre": "neutral", "energy_released_eV": {"HSE06": 0.61, "DD-r²SCAN": 1.13, "HISS": 1.09, "r²SCAN": 0.25}, "barrier_rests_on_an_extended_curve_in": "HSE06, DD-r²SCAN, HISS and r²SCAN", "barrier_on_the_curves_eV": {"HSE06": 0.01, "DD-r²SCAN": 0.01, "HISS": 0.0, "r²SCAN": 0.03}, "Marcus's_barrier_eV": {"HSE06": 0.02, "DD-r²SCAN": 0.0, "HISS": 0.0}, "emitted_light_eV": {"DD-r²SCAN": 0.26}, "absorbed_light_that_frees_the_carrier_eV": {"HSE06": 1.75, "DD-r²SCAN": 2.39, "HISS": 2.44, "r²SCAN": 1.16}, "doubts_on_the_cross_section": "A value over 8.5e-15 cm² passes what s-wave scattering allows at 300 K, so it only shows that the capture is very fast.", "direct_multiphonon_cross_section_at_300_K_cm²": {"HSE06": 1.1e-14, "DD-r²SCAN": 1.1e-14, "HISS": 1.2e-14}, "its_range_among_the_hybrids_in_decades": 0.0, "in_HSE06": {"coupling_eV_per_u½Å": 0.013, "coupling_taken_at": "Zn_In–Zn_In(+1)", "Sommerfeld_factor_at_300_K": 1.0, "coefficient_at_300_K_cm³_per_s": 5.7e-08, "cross_section_cm²": {"150 K": 1.7e-14, "450 K": 7.9e-15}, "its_activation_energy_near_300_K_eV": -0.02}}, "agreement_between_methods": {"the_level_lies": {"in the gap's lower half": "HSE06, DD-r²SCAN, HISS and r²SCAN"}, "the_lower_barrier_on_the_curves_is": {"the hole's": "HSE06, DD-r²SCAN and HISS", "neither, within 0.05 eV or both too high": "r²SCAN"}, "the_electron's_capture_is": {"inverted": "HSE06, DD-r²SCAN, HISS and r²SCAN"}, "the_hole's_capture_is": {"not inverted": "HSE06, HISS and r²SCAN", "inverted": "DD-r²SCAN"}, "range_of_λ_among_the_hybrids_as_percent_of_its_mean": 31}, "atoms_in_HSE06": {"orbital_that_takes_the_carrier": "By Löwdin's projections at x = 0.5 and one k-point, which can make like atoms differ, it has 60% on O10 (mostly p), 8% on O11 (mostly p) and 6% on O4 (mostly p), and 4% on the half of the atoms that is furthest from the defect.", "bonds_and_near_distances_that_change_most_Å_from_+1_to_0": ["O10–Zn2 2.582 → 2.192", "In1–O10 2.272 → 2.159", "O10–In2 2.263 → 2.153", "O2–Zn2 1.974 → 2.069", "O6–In4 2.293 → 2.203", "O6–Zn2 2.106 → 2.186"], "columns": "atom | place at x = 0, in Å from the defect's middle | move to x = 1, in Å | moments at x = 0 and 1, in μB | Bader charges likewise", "nearest_atoms": ["Zn1 | -1.17 1.22 0.29 | 0.01 0.02 0.01 | 0.00 0.00 | 1.38 1.37", "Zn2 | 1.17 -1.22 -0.29 | -0.09 -0.09 0.08 | 0.01 0.00 | 1.34 1.35", "O1 | 2.46 -2.23 0.81 | 0.10 0.02 -0.02 | 0.03 0.00 | -1.30 -1.31", "O2 | 2.37 -0.20 -1.48 | -0.04 -0.03 0.02 | 0.00 0.00 | -1.30 -1.30", "O3 | -0.83 0.87 -1.69 | 0.00 0.02 0.01 | 0.00 0.00 | -0.72 -0.72", "O4 | 0.24 -0.03 1.10 | 0.00 0.10 0.04 | 0.03 0.00 | -1.29 -1.30", "O5 | -2.61 2.48 1.12 | 0.00 0.01 0.00 | 0.00 0.00 | -1.30 -1.30", "O6 | 0.20 -2.39 -1.75 | -0.01 -0.04 -0.11 | 0.03 0.00 | -1.29 -1.30", "O7 | -2.56 -0.30 0.84 | -0.01 0.01 -0.01 | 0.00 0.00 | -1.30 -1.31", "O8 | 0.14 2.84 0.82 | 0.00 0.06 0.01 | 0.00 0.00 | -1.30 -1.31", "O9 | -1.81 1.97 -1.83 | -0.01 0.01 0.00 | 0.00 0.00 | -0.75 -0.75", "O10 | -0.36 -2.87 0.98 | 0.14 0.18 -0.09 | 0.76 0.00 | -0.83 -1.31", "In1 | -1.21 -1.18 2.25 | 0.03 -0.05 -0.08 | 0.00 0.00 | 1.97 1.97", "In2 | 1.40 -3.46 2.28 | -0.07 0.04 -0.09 | 0.00 0.00 | 1.98 1.97", "In3 | -1.24 -3.75 -0.78 | 0.05 0.04 0.12 | 0.00 0.00 | 1.98 1.97", "In4 | 1.32 -4.06 -2.85 | -0.02 0.01 0.00 | 0.00 0.00 | 1.96 1.96", "O11 | -2.14 -4.82 0.85 | -0.05 -0.06 -0.01 | 0.09 0.00 | -1.28 -1.31"]}, "curves_in_HSE06": {"columns": "x | Q in u½Å | the cell's energy in eV above its own minimum, of Zn_In–Zn_In(+1) | of Zn_In–Zn_In(0). Brackets mark a point that the curve leaves out, as one charge's electrons are changing their state there or before it, and a dash one that wasn't obtained.", "points": ["-1.78 | -5.43 | 2.604 | (5.944)", "-1.32 | -4.03 | 1.405 | 4.420", "-0.88 | -2.69 | 0.612 | 3.041", "-0.47 | -1.43 | 0.166 | 1.908", "0.00 | 0.00 | 0.000 | 0.916", "0.25 | 0.76 | 0.041 | 0.527", "0.50 | 1.53 | 0.150 | 0.240", "0.75 | 2.29 | 0.296 | 0.062", "1.00 | 3.06 | (0.415) | 0.000", "1.38 | 4.22 | (0.616) | 0.157", "1.73 | 5.29 | (1.096) | 0.633", "2.05 | 6.28 | – | 1.449", "2.35 | 7.19 | – | 2.670"]}, "host_crystal": {"primitive_cell_Å": ["5.0785 5.0785 5.0785", "5.0785 -5.0785 -5.0785", "-5.0785 5.0785 -5.0785"], "supercell_matrix": [[-1, 1, 0], [-1, -1, -2], [-1, -2, -1]], "nearest_image_Å": 14.4, "means_over_directions_in_r²SCAN": {"optical_permittivity": 4.31, "static_permittivity": 10.5, "mean_longitudinal_optical_phonon_meV": 70}, "masses_of_one_band_and_valley_in_HSE06": {"electron": {"density_of_states": 0.22, "harmonic_mean": 0.22}, "hole": {"density_of_states": 5.0, "harmonic_mean": 4.4}}}, "notes_on_the_results": {"notes_with_values_in_HSE06_unless_they_name_another_method": ["The search for starts, in HSE06 or r²SCAN, met a state well under its own lowest Zn_In–Zn_In(+1), at this charge or another, in which the host had rearranged further or another defect had formed. That state wasn't taken as a start.", "In HSE06 and DD-r²SCAN the carrier changes its orbital on the defect between the minima. The curves keep to one orbital, so barriers beyond that change are less sure.", "In HISS the curves leave out one or more points at or between the minima, from where the energy or slope breaks from their trend, so barriers beyond that are less sure.", "In r²SCAN an atom ended over 0.25 Å from its start, so the values are for another structure than HSE06's."]}, "run_times": ["HSE06 relaxation and search for lower electronic states in our DFT code, 3 runs (160 atoms): 24 to 34 s each on one H100.", "HSE06 in our DFT code: both charges' relaxations, the points of both curves, and the searches for lower electronic states (160 atoms): 238 s on one H100.", "HSE06 relaxation of the perfect supercell, and band edges in the primitive cell, in our DFT code (160 atoms): 18 s on one H200.", "HSE06 electron–phonon couplings with the band edges in our DFT code (160 atoms): 244 s on one H100.", "DD-r²SCAN in our DFT code: both charges' relaxations, the points of both curves, and the searches for lower electronic states (160 atoms): 296 s on one H100.", "DD-r²SCAN relaxation of the perfect supercell, and band edges in the primitive cell, in our DFT code (160 atoms): 17 s on one H100.", "HISS in our DFT code: both charges' relaxations, the points of both curves, and the searches for lower electronic states (160 atoms): 381 s on one H100.", "HISS relaxation of the perfect supercell, and band edges in the primitive cell, in our DFT code (160 atoms): 38 s on one H200.", "r²SCAN in our DFT code: both charges' relaxations, the points of both curves, and the searches for lower electronic states (160 atoms): 1,224 s on 32 vCPUs (Intel Xeon 6975P-C).", "r²SCAN relaxation of the perfect supercell, and band edges in the primitive cell, in our DFT code (160 atoms): 28 s on 32 vCPUs (AMD EPYC)."]}